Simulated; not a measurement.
{"formula": "Cs2Rb2HgSb2", "space_group": "R-3m", "property": "Mössbauer parameters", "of": {"nucleus": "121Sb"}, "method": {"name": "r²SCAN+rVV10", "program": "dft", "known_error": "In our tests its isomer shifts missed 16 measured ones by 0.5 mm/s on average, and its quadrupole couplings missed 83 measured ones of various elements, three of them Sb's, by 10% in the median."}, "notes": ["The parameters are for atoms at rest. Velocities are for the γ ray of 37.13 keV. The coupling is eQVzz, for the ground level's tabulated quadrupole moment Q of −543 mb (Stone, IAEA, INDC(NDS)-0833, 2021).", "The isomer shift is against InSb, from the density at the nucleus by a straight line that is fitted to the measured shifts of 16 sites. In our tests that line put InSb itself at +0.47 mm/s, and not at zero. How well it ranks similar crystals hasn't been tested.", "Spin–orbit coupling is left out, which can move the gradients at and beside Hg and Sb. In our tests it moved some heavy elements' by next to nothing, and Bi's in Bi₂Se₃ by over half.", "The remaining notes are on the crystal's structure and ground state.", "Without spin–orbit coupling, a narrow gap in r²SCAN+rVV10 of a compound of Sb, Te, Hg or Tl can be too wide as well as too narrow."], "values": {"sites": {"Sb": {"isomer_shift_mm_per_s": 0.4, "quadrupole_coupling_mm_per_s": -10.45, "Vzz_1e21_V_per_m2": 23.8, "asymmetry": 0, "Vzz_axis": "along c (towards a neighbouring Hg)"}}}, "structure": {"cell": {"a": 6.37, "c": 30.12}, "sites": [["Cs", "6c", 0, 0, 0.3763], ["Rb", "6c", 0, 0, 0.2081], ["Hg", "3a", 0, 0, 0], ["Sb", "6c", 0, 0, 0.0884]], "relaxed_in": "r²SCAN+rVV10", "starting_structure": "a calculated one from the Open Quantum Materials Database"}, "ground_state": {"method": "r²SCAN+rVV10", "program": "dft", "energy_above_hull_meV_per_atom": 1, "magnetic_order": "none"}, "notes_on_the_results": {"notes": ["By Löwdin's projections, Sb's valence shell holds 1.74 s and 4.30 p electrons, of which the p orbital along the axis of Vzz holds 1.26 electrons, and the two across it 1.52 each on average. These counts move charge from anions to cations, so they compare only between sites with like neighbours, and to about 0.03 electron. In our tests such counts followed large changes of a gradient, but not always those of about 10%. In a few test crystals an s electron was worth about −19 mm/s of shift, and a p electron +1."]}, "run_times": {"this_property": ["r²SCAN+rVV10 single point with electric field gradients (7 atoms, 108 k-points): 21 s on 4 vCPUs (Intel Xeon).", "r²SCAN+rVV10 single point (7 atoms, 108 k-points): 29 s on 4 vCPUs (Intel Xeon).", "Together these used 3.3 vCPU-minutes."]}}